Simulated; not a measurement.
{"title": "Dissociative adsorption, on bare Pt(111): B₂H₆ dissociates at its B–H bond", "sort": "dissociative adsorption", "process": "Steps of this sort occur in chemical vapour and atomic layer deposition. These molecules and this surface are one of many combinations that were calculated for comparison, and need not be a working process.", "equation": "B₂H₆ → H* + B₂H₅*", "notation": "A star marks what is bound to the surface.", "surface": "bare Pt(111)", "molecules": ["B₂H₆, diborane"], "series": [{"series": "on several surfaces: B₂H₆ dissociates at its B–H bond", "what_changes": "the surface", "here": "bare Pt(111)"}], "method": {"slab": "The slab was cut from the bulk crystal, with 4 atomic layers. The lowest 2 are held at the bulk's places. The cell has r²SCAN+rVV10's own lattice constants. For this record DFT relaxed all but the 32 held atoms of the slab's 64 (Pt₆₄), in a periodic cell of 11.10 by 11.10 Å at 120° (1.07 nm²) that is 25 Å high.", "dft": "Plane-wave PAW DFT in our DFT code, with a cutoff of 570 eV (around which the plane waves fade out), a 3×3 mesh of k-points centred on Γ, Gaussian smearing of 0.2 eV and a dipole correction. Each gas is one molecule in a box, at the same cutoff. Structures were converged on r²SCAN+rVV10's own forces, to 0.03 eV/Å unless a doubt says otherwise, by our optimiser, in which a learned potential only chooses the next point. Each energy is then a single point with a search for lower electronic states, magnetic ones included. The values in rev-vdW-DF2 and RPBE are such single points on r²SCAN+rVV10's structures, and not those methods' own minima or saddles. RPBE has no dispersion term, so can put a state that dispersion binds, as it does a large adsorbed molecule, far too high.", "search": "Paths were searched with the potential PET-MAD (PET-MAD-S 1.6, learned from r²SCAN without spin), with D3(BJ) added. From 2 choices of reacting atoms it relaxed 160 poses with the bonds half made, tried to climb from 32 of them to saddles, and drove the bonds from 20 other starts, and found 20 paths, repeats included. The choices were of these sorts: over one Pt atom; with the molecule's B brought to a Pt atom bonded to nine Pt, and its H to a Pt atom bonded to nine Pt. A second learned potential made 103 further searches for saddles and relaxed 200 poses of the adsorbed gas. One of the lowest paths was then tried in DFT. A lower path, or another reaction altogether, may exist. Any barrier between the gas and the path's start wasn't searched for in DFT.", "zero_point_terms": "They are harmonic, from the vibrations of 9 atoms at and around the reacting bonds, with all the others held. Each is for r²SCAN+rVV10's own states, and needn't suit a method whose value is between others."}, "known_errors": ["This sort of step missed our check against measurements. Against 10 barriers from the gas to the dissociation of H₂, CH₄ and NH₃ on elemental metals, derived from experiments, r²SCAN+rVV10 was off by 0.34 eV on average (55% of their mean size), and too low in 9. Of 24 differences over 0.3 eV between those cases, r²SCAN+rVV10 had the right sign in 24, and was off by 0.26 eV (35%) on average. Most of the references are for a rigid face, where ours relaxes. That of H₂ on Ru is on the way in from the gas, where ours is a later saddle. No precursor was checked.", "In 97 random steps of this kind, searched with one potential, a second search with twice the tries found a path more than 0.1 eV lower, or one with no barrier, in 16, where barriers averaged 0.9 eV. Three slower ones hadn't ended, and neither search can find a mechanism that wasn't among its routes.", "On our structures, mostly of non-metals, VASP's single points repeated 133 of r²SCAN+rVV10's barriers to 0.008 eV on average (1% of their mean size), and 159 reaction energies to 0.012 eV (1%). A finer k-mesh moved such values by under 0.01 eV on average (under 1%), and by 0.17 eV at most.", "Energies are electronic ones, extrapolated to no smearing, with no zero-point, thermal or entropy terms and no spin–orbit coupling. They hold for this slab and coverage, and the slab's size wasn't varied for this case."], "doubts": ["Some of these results are doubtful; see the notes after them."], "reacting_bonds": {"site_and_mechanism": "over one Pt atom", "bonds_to_break": ["B65–H66"], "pairs_that_the_search_drew_together": ["B65–Pt60", "H66–Pt60"]}, "outcome": "No barrier was found along this path. DFT followed it downhill to the reacted state. It starts 0.22 eV below the reactants apart, with the gas's nearest atom 3.1 Å from one of the surface's.", "values": [{"quantity": "barrier from the path's start to its end", "definition": "No saddle was found, in r²SCAN+rVV10. The other methods didn't test that.", "eV": {"r²SCAN+rVV10": 0.0}}, {"quantity": "reaction energy, with further reactions", "definition": "The energy of the path's end less that of the reactants apart. It's negative where the step releases energy. The product is the minimum in which this path ends, and may not be the lowest. It isn't that of the equation as written, since other bonds have changed too (in the path's end, Pt49–H72, Pt61–B69 and Pt61–H72 formed, and B69–H72 parted).", "eV": {"r²SCAN+rVV10": -2.17, "rev-vdW-DF2": -1.76, "RPBE": -0.84}, "agreement": "The slab's 2 methods with dispersion agree on the sign, and span 0.41 eV, or 19% of r²SCAN+rVV10's value. RPBE, without dispersion, has the same sign as r²SCAN+rVV10.", "zero_point_term_to_add_eV": {"r²SCAN+rVV10": -0.17}}], "states": {"about": "All of these are r²SCAN+rVV10's, unless a key names another method. An atom's number is its place in the cell, and a bonded neighbour is any atom within about 1.3 times the sum of the covalent radii, which at a saddle can be a mere contact. Energies count from the surface before the step, with any arriving gas far away. Stiff vibrations are the harmonic ones above 1300 cm⁻¹, of the atoms around the reacting bonds alone. Where a molecule has no bound empty level, its LUMO is a state of its box. A d band's centre is taken from 10 eV below the Fermi level to 5 eV above. The dipole is the whole cell's, and is positive where its positive end is on top.", "in_order": [{"state": "the surface before the step", "is": "a minimum", "bonded_neighbours_Å": {"Pt60": "9 Pt at 2.77 to 2.79"}, "bader_charges_e": {"Pt60": -0.05}, "work_function_eV": 5.82, "d_band_centres_from_the_fermi_level_eV": {"Pt60": -2.43}, "dipole_e_Å": 0.0}, {"state": "the arriving gas", "is": "a molecule of B₂H₆", "lengths_Å": {"B65–H66": 1.19}, "stiff_vibrations_per_cm": [1714, 1883, 2027, 2184, 2599, 2615, 2690, 2706], "bonded_neighbours_Å": {"B65": "H68 1.19, H66 1.19, H71 1.31, H67 1.31, B69 1.75", "H66": "B65 1.19"}, "bader_charges_e": {"B65": 1.89, "H66": -0.61}, "homo_lumo_gap_eV": {"r²SCAN+rVV10": 6.54}}, {"state": "the path's start", "is": "no minimum, but the point from which DFT's free relaxation began, as the potential's search placed it", "energy_eV": -0.22, "lengths_Å": {"B65–H66": 1.19, "B65–Pt60": 3.72, "H66–Pt60": 3.14}}, {"state": "the path's end", "is": "a minimum", "energy_eV": -2.17, "lengths_Å": {"B65–H66": 2.58, "B65–Pt60": 2.06, "H66–Pt60": 1.91}, "stiff_vibrations_per_cm": [1433, 1464, 1667, 1986, 2127, 2621, 2633], "bonded_neighbours_Å": {"Pt60": "H66 1.91, B65 2.06, 9 Pt at 2.74 to 2.96", "B65": "H68 1.19, H71 1.33, H67 1.33, B69 1.71, Pt60 2.06", "H66": "Pt59 1.79, Pt64 1.83, Pt60 1.91"}, "bader_charges_e": {"Pt60": -0.2, "B65": 1.57, "H66": -0.06, "sum over the atoms from the gas": 0.58}, "work_function_eV": 5.32, "dipole_e_Å": 0.28, "other_bonds_since_the_reactants": "Pt49–H72, Pt59–H66, Pt61–B69, Pt61–H72 and Pt64–H66 formed, and B69–H72 parted"}]}, "structures": {"about": "Positions in Å of the reacting groups and the atoms that hold them, with the vacuum along +z. The slab is periodic in its plane, so two bonded atoms may be printed a cell apart. The minima and saddles are r²SCAN+rVV10's.", "the path's start": "Pt49 11.10 6.41 12.79; Pt59 8.33 1.60 12.79; Pt60 6.94 4.00 12.80; Pt61 8.33 6.41 12.79; Pt64 9.72 4.00 12.79; B65 6.67 3.64 16.50; H66 7.62 3.41 15.81; H67 6.89 3.18 17.71; H68 5.57 3.33 16.16; B69 6.89 4.45 18.04; H70 5.94 4.68 18.71; H71 6.67 4.91 16.82; H72 7.99 4.76 18.37", "the path's end": "Pt49 11.11 6.43 12.85; Pt59 8.30 1.56 12.83; Pt60 6.85 4.04 13.03; Pt61 8.25 6.47 13.06; Pt64 9.74 4.00 12.81; B65 6.78 4.66 15.00; H66 8.39 3.13 13.69; H67 7.99 4.95 15.47; H68 6.25 3.99 15.83; B69 7.63 6.15 15.02; H70 7.91 6.93 15.87; H71 6.34 5.89 15.22; H72 9.80 6.42 13.93"}, "notes_on_the_results": {"doubts": ["By the path's end, Pt49–H72, Pt61–B69 and Pt61–H72 formed, and B69–H72 parted too. The equation doesn't show that, and the energies include it.", "The program warned of the electronic state or energy of the surface before the step (unconfirmed nonmagnetic state).", "The program warned of the electronic state or energy of the path's start (unconfirmed nonmagnetic state).", "The program warned of the electronic state or energy of the path's end (unconfirmed nonmagnetic state)."]}, "run_times": ["search for the step's paths with the learned potential PET-MAD and D3(BJ) (72 atoms): 1,304 s on 16 vCPUs (AMD EPYC).", "first guesses at the step's saddles with the learned potential PET-MAD and D3(BJ) (72 atoms): 222 s on 16 vCPUs (Intel Xeon).", "searches for saddles and their ends with a learned potential, and not DFT, 2 runs (72 atoms): 20 to 27 s each on one shared H100.", "relaxations with a learned potential, and not DFT, 2 runs (72 atoms): 46 to 50 s each on one shared H100.", "checks of the proposed structures with the learned potential PET-MAD and D3(BJ), 2 runs (72 atoms): 16 to 70 s each on 8 vCPUs (AMD EPYC, Intel Xeon).", "r²SCAN+rVV10 relaxation in our DFT code, with the learned potential PET-MAD choosing the steps, 2 runs (64 to 72 atoms): 84 to 1,398 s each on 16 vCPUs (AMD EPYC, Intel Xeon).", "r²SCAN+rVV10 single point in our DFT code, with a search for lower electronic states, 4 runs (64 to 72 atoms): 1,506 to 2,043 s each on 16 vCPUs (AMD EPYC).", "r²SCAN+rVV10 relaxation of a molecule in our DFT code, with the learned potential PET-MAD choosing the steps (8 atoms): 206 s on 8 vCPUs (Intel Xeon).", "r²SCAN+rVV10 single point of a molecule in our DFT code, with a search for lower electronic states (8 atoms): 66 s on 8 vCPUs (Intel Xeon).", "r²SCAN+rVV10 search for saddles and their ends in our DFT code, with the learned potential PET-MAD choosing the steps (72 atoms): 1,145 s on 16 vCPUs (AMD EPYC).", "search for the lowest product with the learned potential PET-MAD and D3(BJ) (72 atoms): 135 s on 16 vCPUs (Intel Xeon).", "rev-vdW-DF2 single point of a molecule in our DFT code, with a search for lower electronic states (8 atoms): 70 s on 8 vCPUs (Intel Xeon).", "RPBE single point of a molecule in our DFT code, with a search for lower electronic states (8 atoms): 44 s on 8 vCPUs (Intel Xeon).", "rev-vdW-DF2 single point in our DFT code, with a search for lower electronic states, 2 runs (64 to 72 atoms): 328 to 333 s each on 16 vCPUs (AMD EPYC).", "RPBE single point in our DFT code, with a search for lower electronic states, 2 runs (64 to 72 atoms): 292 to 453 s each on 16 vCPUs (AMD EPYC).", "r²SCAN+rVV10 force constants by finite differences in our DFT code, 2 runs (64 to 72 atoms): 145 to 3,077 s each on 16 vCPUs (AMD EPYC, Intel Xeon).", "r²SCAN+rVV10 force constants by finite differences in our DFT code (8 atoms): 265 s on 8 vCPUs (Intel Xeon)."]}